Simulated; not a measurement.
{"formula": "Mg4B2S6O25", "space_group": "P-3", "property": "lattice thermal conductivity", "of": {"temperature_K": 300}, "method": {"name": "the phonons' Boltzmann equation with three-phonon, four-phonon and isotope scattering, and wave-like tunnelling between branches, on forces from r²SCAN", "program": "The DFT code, phono3py 4.13 and FourPhonon 1.3, with our own scripts for the force constants", "known_error": "Our test against measurement left out runs that failed such a check."}, "notes": ["The crystal is taken as perfectly ordered, and any mixing of its elements on one kind of site, as in a solid solution, would usually lower the conductivity, and greatly if their masses differ widely.", "An element's sites are numbered in the order in which the structure lists them.", "Wavevectors q are in the reciprocal axes of the conventional cell.", "The remaining notes are on the crystal's structure and ground state.", "The gap in r²SCAN is typically 20 to 30% too narrow, by our tests."], "caution": "Some of these results are doubtful; see the notes after them.", "values": {"conductivity_W_per_m_K": null}, "structure": {"cell": {"a": 8.022, "c": 7.511}, "sites": [["Mg", "2d", "1/3", "2/3", 0.0464], ["Mg", "2d", "1/3", "2/3", 0.4469], ["B", "2c", 0, 0, 0.1798], ["S", "6g", 0.0405, 0.3529, 0.7481], ["O", "1a", 0, 0, 0], ["O", "6g", 0.0553, 0.864, 0.2622], ["O", "6g", 0.1224, 0.6089, 0.2468], ["O", "6g", 0.1561, 0.4235, 0.9092], ["O", "6g", 0.1523, 0.4325, 0.5869]], "relaxed_in": "r²SCAN", "starting_structure": "a calculated one from the Open Quantum Materials Database"}, "ground_state": {"method": "r²SCAN", "program": "dft", "energy_above_hull_meV_per_atom": 0, "magnetic_order": "none"}, "notes_on_the_results": {"notes": ["The conductivity isn't settled, since the mesh of phonons is too coarse for it.", "The solution itself came to 3.27 W/(m K), as a mean over directions. That and the figures below may be far off, and count as no values. The force constants were fitted to the forces in 48 randomly displaced supercells, with Born charges found by perturbation theory with r²SCAN.", "By direction, the solution came to 3.50 W/(m K) in the plane of a and b, and 2.79 along c. These values by direction aren't settled, since the mesh of phonons is too coarse for them.", "The heat capacity is 2.20 MJ/(m³ K). In displacements as large as classical thermal motion's, the cubic forces are 13% of the harmonic ones. The strongest bonds set that figure, which says little of a loosely held atom. Over all the modes, most of which carry little heat, the phonons' widths are on average 3.0% of their frequencies, and would be 1.9% without four-phonon scattering. Four-phonon collisions make 27% of the scattering of those that carry the heat.", "Half of the heat is carried by phonons below 57 cm⁻¹, and nine tenths below 163, in a spectrum that reaches 1471 and whose widest gap runs from 860 to 992. Half is carried by free paths of over 40 nm, in modes that hold 0.43% of the heat capacity. Half is carried by phonons that are faster than 3.7 km/s, and half by those that live longer than 8.4 ps. These medians follow whichever modes still carry the heat, so more scattering can raise them.", "By frequency, in steps of 50 cm⁻¹ from zero, the shares of the heat are 39, 36, 11, 7, 1 and 1%, with 4% above 300. By branch, counted from the lowest at each wavevector, the first 6 carry 23, 34, 17, 0, 0 and 0%, and the other 105 together 25%.", "These are the 8 modes with the largest shares of the heat on this mesh of 125 wavevectors, each with its number of equivalent wavevectors, its frequency, speed and lifetime, and their joint share: branch 2 at q = (1/5, 0, 0), ×6, 43 cm⁻¹, 4.4 km/s, 28 ps, 17.6%; branch 3 at q = (1/5, 0, 0), ×6, 63 cm⁻¹, 6.2 km/s, 8.0 ps, 9.7%; branch 1 at q = (0, 1/5, 1/5), ×6, 49 cm⁻¹, 3.5 km/s, 19 ps, 6.5%; branch 1 at q = (1/5, 0, 1/5), ×6, 49 cm⁻¹, 3.4 km/s, 17 ps, 5.4%; branch 1 at q = (1/5, 0, 0), ×6, 38 cm⁻¹, 3.8 km/s, 11 ps, 4.9%; branch 2 at q = (0, 1/5, 1/5), ×6, 55 cm⁻¹, 4.1 km/s, 9.6 ps, 4.5%; branch 3 at q = (0, 0, 1/5), ×2, 58 cm⁻¹, 6.2 km/s, 11 ps, 4.5%; branch 2 at q = (1/5, 0, 1/5), ×6, 55 cm⁻¹, 4.0 km/s, 9.0 ps, 4.1%. The modes nearest Γ also stand for the longer waves that the mesh misses, so their shares, and those of the lowest frequencies, depend on the mesh. The four-phonon rates are sampled at random, so the lifetime and share of a mode that is scattered mostly that way can be far off.", "It would be 43% higher without four-phonon scattering, the same with one isotope of each element, and the same by relaxation times. Tunnelling between modes gives 18% of it, or 0.60 W/(m K), which is left out of the shares of the heat above. Our own correction for the longest sound waves, which phono3py's mesh samples poorly, gives 19% of the conductivity. In grains of 100 nm, whose walls scatter every phonon, it is 2.43 W/(m K), or 74% as much. That includes 0.61 W/(m K) of tunnelling, which was calculated again with the walls' scattering added to the modes' widths. Of the heat in those grains, tunnelling aside, half is carried below 66 cm⁻¹ and nine tenths below 197, and the lowest three branches carry 63%. Tunnelling isn't calculated again for the mean values without four-phonon scattering and with one isotope of each element, but is held at 0.60 W/(m K).", "By the fitted force constants, the lowest optical mode at Γ is 88 cm⁻¹, with 76% of its kinetic energy on O (26% on O5 and 26% on O4) and 20% on S; and the lowest mode of the waves that double the cell, at M, is 64 cm⁻¹, with 72% of its kinetic energy on O (24% on O5 and 15% on O4) and 18% on S. A mode can be low because its atoms are heavy, so these shares needn't show which atom is held most loosely.", "The widths and the four-phonon share may be too high, and the conductivity too low, since the crystal has stiff bonds, with phonons up to 1471 cm⁻¹, and where such bonds swing, as in a molecular ion, this method can overstate four-phonon scattering.", "A separate calculation of its harmonic spectrum, by frozen waves, found no imaginary mode at its own wavevectors."]}, "run_times": {"this_property": ["Drawing of randomly displaced supercells: 2 s on 4 vCPUs (AMD EPYC).", "r²SCAN single point, 52 runs: from 7 s (111 atoms, 2 k-points) to 48 s (185 atoms, 2×2×2 k-mesh) on 16 vCPUs (AMD EPYC), summing to 15 min.", "r²SCAN DFPT permittivity and Born charges with their ground state (37 atoms, 3×3×3 k-mesh, further k-points of its own for the field's response): 21 s on 16 vCPUs (AMD EPYC).", "phono3py and FourPhonon, phonon Boltzmann transport with three-phonon scattering and randomly sampled four-phonon processes, after a fit of force constants to given forces (37 atoms, 125 three-phonon q-points): 7.2 min on 16 vCPUs (Intel Xeon).", "Together these used 6.1 vCPU-hours."]}}